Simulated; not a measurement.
{"property": "capture of carriers at a defect's level", "host": "monoclinic HfO₂", "formula": "HfO2", "space_group": "P2_1/c", "defect": "Ca on a site of Hf next to N on a site of O", "symbol": "Ca_Hf–N_O", "level": "(-1/-2)", "lies_on": "site 2 of O's 2 kinds (3 Hf at a mean 2.08 Å in the crystal)", "method": "Every value is calculated by DFT, and not measured, in our plane-wave PAW DFT code. Each is under its method's name: the screened hybrid HSE06; DD-r²SCAN, which is r²SCAN with a share of 1/ε∞ = 0.22 of unscreened exact exchange; the middle-range hybrid HISS; or plain r²SCAN, whose gap is too narrow. The cell has 144 sites, on r²SCAN's lattice, with one mean-value k-point and smooth cutoffs centred on 510 eV (HSE06 and HISS) and 540 eV (DD-r²SCAN and r²SCAN). Each charge's start came from a search of many sites, shapes and spins in r²SCAN and HSE06, on an earlier build. HSE06 relaxed those starts. To find two states that a downhill path joins, one charge's structure is then given the other charge and relaxed. Each method relaxed both states at those spins, and followed each along the line through the minima, with closed shells kept unpolarised. Lower electronic states were searched for at both minima's structures, and not at the other points. The points take a looser SCF tolerance than the default, which moved a test's energy by under 0.2 meV. Where the carrier leaves its orbital on the defect, the difference of the two curves is extended as a straight line. Levels have Kumagai and Oba's correction (Phys. Rev. B 89, 195205), and count from that method's own band edges. The ions beyond the cell are added, as a second vibration that a point charge displaces, to the relaxation energies, Huang–Rhys factors, light, barriers and cross-sections. Cross-sections follow Alkauskas, Yan and Van de Walle (Phys. Rev. B 90, 075202), on each method's anharmonic curves. All take HSE06's electron–phonon coupling with the bands within 26 meV of the edge, uncorrected for the cell's charge, and a point charge's Sommerfeld factor at HSE06's harmonic mean mass. That analysis is by our own code. There is no spin–orbit coupling, dispersion term, vibrational entropy or narrowing of the gap by vibrations.", "lab_check": {"result": "This kind missed most of the marks that were set before it was compared with measurements. Only its levels passed. The figures are HSE06's, mostly for Si, Ge and GaN, and no gate oxide or silicon nitride was checked.", "levels": "Passed in HSE06 and DD-r²SCAN, and missed in the other two. 55 of 57 were found, and missed by 0.13 eV on average (10% of the gap), and by up to 0.67. DD-r²SCAN's missed by 0.13, HISS's by 0.18 and r²SCAN's by 0.28. Differences within a host missed by 0.14 eV, which is 90% of their mean size, though those over 0.2 eV had the right sign in 93% of pairs. The only three in oxides (Ga₂O₃ and ZnO) were all about 0.4 eV too shallow (34 to 71% of their depth). HSE06's gaps of GaN and AlN are 8% too narrow, and the other hybrids' 5 to 16% too wide. Oxides' gaps may be further off.", "relaxation_energies": "Missed. 20 were too large by 0.17 eV on average (53% of the measured mean), as an offset and not a factor, and the other hybrids' were larger still. In GaN about 0.07 eV of that comes from how the measured ones are defined. Changes within a host were good to 28%, and those over 0.1 eV had the right sign in 96% of pairs. Ten phonon energies were 37% too low, largely as they leave out the ions beyond the cell.", "light": "Missed. All 16 energies were too low, by 0.45 eV on average (17%; DD-r²SCAN's missed by 12% and HISS's by 11%) and by up to 1.3 in ZnO, though changes over 0.2 eV within a host all had the right sign. Ten widths in GaN were within 11% on average, but their order was unreliable.", "cross_sections": "Missed badly. 30 of 44 got a value. The 16 that release under three times their relaxation energy were off by a median factor of 10, and by up to 10⁵. The other 14 were off by a median factor of about 6,000, and by up to 10¹⁰ or more, nearly all too low, as were all 7 at attractive centres.", "barriers": "Missed. The cross-sections' own had a value for only 11, which missed by 0.02 eV on average, or as much as their size. Of the 16 classical barriers on the curves, 8 were under 0.1 eV, and the rest were 0.12 to 2.3 eV. So a high barrier or a small cross-section here doesn't show that the real capture is slow."}, "known_error": "A random sample, of 69 levels of 25 defects, was repeated in HSE06 in a cell about twice as large, at one k-point. In gaps over 2 eV the levels moved by 0.3% of the gap on average, the relaxation energies by 1.5% of their mean and the barriers by 5% of theirs. In narrower gaps those were 1.3%, 7% and 27%, the last mostly in a few cases. Cross-sections typically moved under twofold, but at worst by over 10⁵ (in Ge). By the later, fuller set of those repeats, about one in nine distances between the minima, and one in seven Huang–Rhys factors, moved by 10% or more. Searching 26 crossings in all coordinates changed their barriers by about 20% of their mean, and lowered 5 by over 0.1 eV. In a small cell, VASP's HSE06 repeated 172 sums of the two relaxation energies to 0.3% of their mean in the wider gaps, and to 0.5% in the narrower. In one more it ended in another electronic state, and was 55% higher. A barrier that rests on an extended curve is rough. Searching 61 defects again, with three times the random moves, found a lower state at 7 of their 183 stable charges (4%).", "definitions": "Q is the mass-weighted distance along the straight line from the higher charge's minimum (x = 0) to the lower's (x = 1). A charge's relaxation energy is its energy at the other's structure above its own minimum. Its phonon energy is from the cell's curvature along Q about that minimum, and its Huang–Rhys factor counts the phonons in its relaxation. A barrier on the curves is the least classical energy at which the two states meet, with the carrier at its band's edge. Tunnelling or a crossing off the line can make a real activation energy far lower, and a repulsive centre's field adds to it. Marcus's is (released − λ)²/4λ, for the mean relaxation energy λ, where the two are within twofold. A capture is inverted if it releases more than the final charge's relaxation energy. Light's energies are vertical ones, between the level and that band's edge. They're given where they lie in the gap and both charges keep the carrier on the defect, and don't show that it glows. A width is at half height, for a Gaussian. It takes one vibration along the line for all those in the cell, and so is narrower than they would give wherever soft and stiff ones both take part. A cross-section is for direct capture by many phonons alone, into one final structure, and is the coefficient over √(3kT/m), with the density-of-states mass. It leaves out capture through excited or hydrogen-like states, other vibrations, Auger capture and light, so a real one can be far larger. The carrier is taken to be in its band, though many oxides trap holes by themselves. A host's atom between the sites, with an empty site beside it, has sometimes just swung aside by about 1 Å, with its bonds whole. A small v is a vacancy.", "notes_with_values_in_HSE06_unless_they_name_another_method": ["In this host HSE06 traps a hole with no defect, about 0.11 eV from its band's edge. So a defect binds one only by as much as its level is deeper than that.", "Some of these results are doubtful; see the notes after them."], "band_gap_eV": {"HSE06": 5.72, "DD-r²SCAN": 6.58, "HISS": 6.58, "r²SCAN": 4.59}, "level_above_valence_band_eV": {"HSE06": 2.64, "DD-r²SCAN": 2.82, "HISS": 3.09, "r²SCAN": 1.67}, "distance_between_the_minima_u½Å": {"HSE06": 5.97, "DD-r²SCAN": 5.39, "HISS": 5.44, "r²SCAN": 5.88}, "longest_move_of_an_atom_Å": {"HSE06": 0.89, "DD-r²SCAN": 0.67, "HISS": 0.71, "r²SCAN": 0.87}, "part_of_each_relaxation_energy_from_ions_beyond_the_cell_eV": 0.28, "states": [{"charge": -1, "net_spin_μB": 0, "structure_in_HSE06": "One Ca lies on a 7-fold site of Hf, with 6 O at 2.17 to 2.35 Å. One N lies between the sites, with 1 O at 1.51 Å and 3 Hf at 2.11 to 2.59 Å. A 3-fold site of O is empty, 2.24 Å from the Ca and 1.14 Å from the N. Those two atoms are 3.19 Å apart.", "relaxation_energy_eV": {"HSE06": 2.33, "DD-r²SCAN": 2.44, "HISS": 2.47, "r²SCAN": 1.93}, "phonon_energy_meV": {"HSE06": 55, "DD-r²SCAN": 62, "HISS": 68, "r²SCAN": 49}, "Huang_Rhys_factor": {"HSE06": 41.0, "DD-r²SCAN": 38.0, "HISS": 35.0, "r²SCAN": 37.0}}, {"charge": -2, "net_spin_μB": 1, "structure_in_HSE06": "One Ca lies on a 7-fold site of Hf, with 6 O at 2.19 to 2.39 Å and 1 N at 2.41 Å. One N lies on a 3-fold site of O, with 2 Hf at 2.04 to 2.07 Å and 1 Ca at 2.41 Å. Those two atoms are 2.41 Å apart.", "relaxation_is_a_rough_one_from_an_extended_curve_in": "HSE06, DD-r²SCAN, HISS and r²SCAN", "relaxation_energy_eV": {"HSE06": 3.99, "DD-r²SCAN": 4.25, "HISS": 4.52, "r²SCAN": 3.79}, "phonon_energy_meV": {"HSE06": 28, "DD-r²SCAN": 29, "HISS": 30, "r²SCAN": 28}, "Huang_Rhys_factor": {"HSE06": 130.0, "DD-r²SCAN": 140.0, "HISS": 140.0, "r²SCAN": 130.0}}], "electron_capture": {"reaction": "Ca_Hf–N_O(-1) + e⁻ → Ca_Hf–N_O(-2)", "centre": "repulsive", "energy_released_eV": {"HSE06": 3.08, "DD-r²SCAN": 3.76, "HISS": 3.48, "r²SCAN": 2.92}, "barrier_rests_on_an_extended_curve_in": "HSE06, DD-r²SCAN, HISS and r²SCAN", "barrier_on_the_curves_eV": {"HSE06": 0.09, "DD-r²SCAN": 0.02, "r²SCAN": 0.08}, "Marcus's_barrier_eV": {"HSE06": 0.0, "DD-r²SCAN": 0.01, "HISS": 0.0, "r²SCAN": 0.0}, "absorbed_light_that_frees_the_carrier_eV": {"HSE06": 5.41, "DD-r²SCAN": 6.19, "HISS": 5.95}, "no_cross_section": "No usable electron–phonon coupling was obtained."}, "hole_capture": {"reaction": "Ca_Hf–N_O(-2) + h⁺ → Ca_Hf–N_O(-1)", "centre": "attractive", "energy_released_eV": {"HSE06": 2.64, "DD-r²SCAN": 2.82, "HISS": 3.09, "r²SCAN": 1.67}, "barrier_on_the_curves_eV": {"HSE06": 0.06, "DD-r²SCAN": "not found, as the level stops moving", "r²SCAN": 0.05}, "Marcus's_barrier_eV": {"HSE06": 0.02, "DD-r²SCAN": 0.02, "HISS": 0.01, "r²SCAN": 0.12}, "emitted_light_eV": {"HSE06": 0.31, "DD-r²SCAN": 0.39, "HISS": 0.62}, "no_cross_section": "No usable electron–phonon coupling was obtained."}, "agreement_between_methods": {"the_level_lies": {"in the gap's lower half": "HSE06, DD-r²SCAN, HISS and r²SCAN"}, "the_lower_barrier_on_the_curves_is": {"neither, within 0.05 eV or both too high": "HSE06 and r²SCAN", "the electron's": "HISS"}, "the_electron's_capture_is": {"not inverted": "HSE06, DD-r²SCAN, HISS and r²SCAN"}, "the_hole's_capture_is": {"inverted": "HSE06, DD-r²SCAN and HISS", "not inverted": "r²SCAN"}, "range_of_λ_among_the_hybrids_as_percent_of_its_mean": 10}, "atoms_in_HSE06": {"orbital_that_takes_the_carrier": "By Löwdin's projections at x = 0.5 and one k-point, which can make like atoms differ, it has 59% on N1 (mostly p) and 21% on O1 (mostly p), and 1% on the half of the atoms that is furthest from the defect.", "bonds_and_near_distances_that_change_most_Å_from_-1_to_-2": ["O1–N1 1.506 → 2.705", "Hf3–N1 2.590 → 3.515", "Ca1–N1 3.188 → 2.413", "Hf1–N1 2.251 → 2.071", "O10–Hf2 2.124 → 2.231", "Hf4–O1 2.134 → 2.028"], "columns": "atom | place at x = 0, in Å from the defect's middle | move to x = 1, in Å | moments at x = 0 and 1, in μB | Bader charges likewise", "nearest_atoms": ["Ca1 | -0.45 -0.43 -1.68 | 0.04 0.04 0.05 | 0.00 0.04 | 1.59 1.58", "N1 | 0.13 0.14 1.40 | 0.22 0.16 -0.85 | 0.00 0.73 | -0.98 -1.27", "O1 | 0.10 0.97 2.65 | -0.29 0.30 0.36 | 0.00 0.01 | -1.00 -1.36", "Hf1 | 2.04 -0.82 0.69 | 0.04 -0.02 -0.13 | 0.00 0.04 | 2.72 2.70", "Hf2 | -0.96 1.90 0.98 | 0.04 -0.07 0.04 | 0.00 0.03 | 2.67 2.69", "O2 | 1.42 -1.41 -1.15 | 0.04 -0.09 -0.12 | 0.00 0.01 | -1.36 -1.35", "O3 | 0.75 1.30 -2.30 | 0.04 -0.03 -0.08 | 0.00 0.00 | -1.36 -1.35", "O4 | -1.16 -1.93 -3.14 | 0.02 0.01 0.01 | 0.00 0.00 | -1.40 -1.40", "O5 | -2.00 0.84 -0.54 | -0.09 0.00 0.01 | 0.00 0.03 | -1.42 -1.40", "O6 | -1.58 -2.00 -0.37 | -0.01 0.01 0.00 | 0.00 0.01 | -1.40 -1.40", "O7 | -1.63 0.75 -3.34 | 0.00 0.01 0.00 | 0.00 0.00 | -1.41 -1.41", "Hf3 | -1.27 -0.42 3.51 | -0.01 0.08 0.09 | 0.00 0.00 | 2.76 2.76", "O8 | 0.93 -2.44 1.25 | -0.02 0.07 0.01 | 0.00 0.01 | -1.35 -1.36", "O9 | -2.46 0.72 2.04 | 0.01 -0.03 -0.01 | 0.00 0.00 | -1.41 -1.41", "Hf4 | 1.72 2.28 3.14 | -0.13 -0.04 0.03 | 0.00 0.00 | 2.75 2.76", "O10 | -1.93 3.34 2.20 | -0.04 0.06 0.01 | 0.00 0.00 | -1.41 -1.41", "O11 | -0.48 0.38 5.35 | -0.08 -0.12 0.18 | 0.00 0.00 | -1.37 -1.36"]}, "curves_in_HSE06": {"columns": "x | Q in u½Å | the cell's energy in eV above its own minimum, of Ca_Hf–N_O(-1) | of Ca_Hf–N_O(-2). Brackets mark a point that the curve leaves out, as one charge's electrons are changing their state there or before it, and a dash one that wasn't obtained.", "points": ["-0.35 | -2.11 | 2.647 | –", "-0.28 | -1.66 | 1.445 | –", "-0.20 | -1.18 | 0.635 | –", "-0.13 | -0.77 | 0.242 | (3.675)", "0.00 | 0.00 | 0.000 | (3.395)", "0.12 | 0.75 | 0.146 | 2.764", "0.25 | 1.49 | 0.473 | 1.933", "0.38 | 2.24 | 0.867 | 1.248", "0.50 | 2.99 | 1.259 | 0.752", "0.62 | 3.73 | 1.601 | 0.407", "0.75 | 4.48 | 1.798 | 0.179", "0.88 | 5.23 | 1.920 | 0.047", "1.00 | 5.97 | 2.046 | 0.000", "1.22 | 7.30 | 2.426 | 0.190", "1.39 | 8.28 | 2.919 | 0.621", "1.57 | 9.35 | 3.710 | 1.414", "1.75 | 10.46 | 4.835 | 2.610"]}, "host_crystal": {"primitive_cell_Å": ["5.1136 0.0000 -0.0068", "0.0000 5.1816 0.0000", "-0.8647 0.0000 5.2237"], "supercell_matrix": [[-1, 2, -1], [1, 2, 1], [2, -1, -1]], "nearest_image_Å": 12.4, "means_over_directions_in_r²SCAN": {"optical_permittivity": 4.55, "static_permittivity": 17.6, "mean_longitudinal_optical_phonon_meV": 83}, "masses_of_one_band_and_valley_in_HSE06": {"electron": {"density_of_states": 1.6, "harmonic_mean": 1.3}, "hole": {"density_of_states": 3.1, "harmonic_mean": 2.7}}}, "notes_on_the_results": {"notes_with_values_in_HSE06_unless_they_name_another_method": ["In Ca_Hf–N_O(-1), N has left its site.", "Ca_Hf–N_O(-1) is never the lowest charge (a negative U), by at least 0.07 eV: 0 and -2 are equal at 2.46 eV from the valence band's edge, though their lowest states and its own aren't all on one kind of site.", "At the other charge's structure Ca_Hf–N_O(-1) has a lower electronic state than the one whose values are given: by 1.07 eV in HSE06 (net spin 2 μB), 1.43 eV in DD-r²SCAN (net spin 2 μB), 1.29 eV in HISS (net spin 2 μB) and 0.98 eV in r²SCAN (net spin 2 μB).", "This Ca_Hf–N_O(-2) lies 0.25 eV above the lowest that was found at that charge, which lies on site 1 of O's 2 kinds (4 Hf at a mean 2.20 Å in the crystal). The level between the two charges' lowest states, which needs a change of site, is at 2.39 eV from the valence band's edge.", "In HSE06, DD-r²SCAN, HISS and r²SCAN an atom moves by over 0.6 Å, so one straight vibration describes the change only roughly.", "In DD-r²SCAN the level stops moving along the line before it reaches the valence band. An excited state, which an extended curve may follow, or other motions could still take it there, so this doesn't show that holes are captured slowly.", "In DD-r²SCAN the carrier changes its orbital on the defect between the minima. The curves keep to one orbital, so barriers beyond that change are less sure.", "In HISS an atom ended over 0.25 Å from its start, so the values are for another structure than HSE06's."]}, "run_times": ["HSE06 relaxation and search for lower electronic states in our DFT code, 4 runs (144 atoms): 33 to 70 s each on one H100.", "HSE06 in our DFT code: both charges' relaxations, the points of both curves, and the searches for lower electronic states (144 atoms): 419 s on one H100.", "HSE06 relaxation of the perfect supercell, and band edges in the primitive cell, in our DFT code (144 atoms): 19 s on one H200.", "HSE06 electron–phonon couplings with the band edges in our DFT code (144 atoms): 85 s on one H100.", "DD-r²SCAN in our DFT code: both charges' relaxations, the points of both curves, and the searches for lower electronic states (144 atoms): 436 s on one H100.", "DD-r²SCAN relaxation of the perfect supercell, and band edges in the primitive cell, in our DFT code (144 atoms): 17 s on one H200.", "HISS in our DFT code: both charges' relaxations, the points of both curves, and the searches for lower electronic states (144 atoms): 409 s on one H100.", "HISS relaxation of the perfect supercell, and band edges in the primitive cell, in our DFT code (144 atoms): 49 s on one H200.", "r²SCAN in our DFT code: both charges' relaxations, the points of both curves, and the searches for lower electronic states (144 atoms): 1,992 s on 32 vCPUs (AMD EPYC 9755).", "r²SCAN relaxation of the perfect supercell, and band edges in the primitive cell, in our DFT code (144 atoms): 20 s on 32 vCPUs (AMD EPYC)."]}